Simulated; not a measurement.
{"formula": "Y3CrO6", "space_group": "R-3", "property": "band gap and magnetic moments under pressure", "method": {"name": "r²SCAN+U (U = 1 eV on Cr), from cells of slightly less and more volume with the shape and atoms relaxed, at 0 K", "program": "dft", "known_error": "In our tests of r²SCAN on nine mostly stiff crystals without moments, the gap's dE/d ln V was on average 1.0 eV from the measured one and its dE/dP 7 meV per GPa, though a soft crystal's error per GPa can be many times that, and those tests say nothing of a magnet's slopes."}, "notes": ["The remaining notes are on the crystal's structure and ground state.", "In our tests on oxides, the gap in r²SCAN with a U missed measured ones by 0.5 eV on average, and was about as often too wide as too narrow.", "r²SCAN+U can choose the wrong magnetic order, or give one to a crystal that really has none."], "caution": "The crystal's structure or ground state is in some doubt; see the notes after the results.", "structure": {"cell": {"a": 9.345, "c": 10.662}, "sites": [["Y", "18f", 0.0426, 0.2676, 0.2017], ["Cr", "3a", 0, 0, 0], ["Cr", "3b", 0, 0, 0.5], ["O", "18f", 0.0279, 0.1841, 0.8868], ["O", "18f", 0.0284, 0.2021, 0.4031]], "relaxed_in": "r²SCAN+U (U = 1 eV on Cr)", "starting_structure": "a calculated one from the Alexandria database"}, "values": {"gap_slope_with_pressure_meV_per_GPa": 16.0, "gap_slope_with_log_volume_eV": -2.55, "least_direct_gap_slope_with_log_volume_eV": -2.55, "log_moment_slope_with_log_volume": 0.16, "hydrostatic_bulk_modulus_GPa": 159}, "ground_state": {"method": "r²SCAN+U", "program": "dft", "energy_above_hull_meV_per_atom": 30, "band_gap_eV": 3.35, "magnetic_order": "ferromagnetic", "kind_of_order_is_decided_in_this_method": false}, "notes_on_the_results": {"notes": ["With 2% less and more volume (steps of 0.02 in ln V), and the shape and atoms relaxed, in the same magnetic order, the pressure changes by +3.29 and −3.06 GPa, which is a bulk modulus of 159 GPa. Each 1% of volume changes a by 0.25% and c by 0.50%.", "The r²SCAN+U gap changes by +52 meV when squeezed and by −49 meV when stretched, so dE/d ln V is −2.55 eV and dE/dP is 16.0 meV per GPa.", "The gap stays direct, so the least direct gap has nearly the same slope.", "The integral of the spin density's size, which is 0.32 μB per atom, changes by −0.31% when squeezed and by +0.33% when stretched, so d ln m/d ln V is 0.16. The net moment doesn't change.", "The remaining notes are on the crystal's structure and ground state.", "The magnetic order is undecided, since the lowest states are too close to rank with confidence."]}, "run_times": {"this_property": ["r²SCAN+U relaxation in a fixed cell, 7 runs (20 atoms, 160 k-points, spin-polarised): from 16 s (1 step) to 38 s (4 steps) on 16 vCPUs (AMD EPYC), summing to 2.9 min.", "r²SCAN+U single point with band energies, 3 runs (20 atoms, 160 k-points, bands at 39 k-points, spin-polarised): 18 to 21 s each on 16 vCPUs (AMD EPYC), summing to 58 s.", "Together these used 61 vCPU-minutes."]}}